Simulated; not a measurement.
{"formula": "Hf2AuAl", "space_group": "P4/mmm", "property": "Bader charges", "method": {"name": "r²SCAN, with Bader's analysis of the density", "program": "our DFT code", "known_error": "In our tests on over 100 crystals, our DFT code's and VASP's mean charges of an element differed by 0.01 e in the median, and by about 0.3 e at most, in perchlorates, where our DFT code's match a calculation with all the electrons."}, "notes": ["A Bader charge is not an oxidation state: in a salt it's usually smaller, and in an alloy it also counts how the atoms share the space.", "Our own script averages the atoms' charges, and gives any maximum of the density on a bond between two like atoms of a non-metal or metalloid to those atoms.", "Electrons between the atoms, as in an electride, count as an atom's unless the density has a maximum there.", "The values leave out spin–orbit coupling."], "values": {"mean_charges_e": {"Hf": 0.99, "Au": -1.32, "Al": -0.66}, "mean_basin_volumes_Å3": {"Hf": 16.5, "Au": 22.8, "Al": 19.3}}, "structure": {"cell": {"a": 3.039, "c": 8.125}, "sites": [["Hf", "2g", 0, 0, 0.251], ["Au", "1c", 0.5, 0.5, 0], ["Al", "1d", 0.5, 0.5, 0.5]], "relaxed_in": "r²SCAN", "starting_structure": "a calculated one from the Alexandria database"}, "ground_state": {"method": "r²SCAN", "program": "our DFT code", "energy_above_hull_meV_per_atom": 96, "magnetic_order": "none"}, "run_times": {"this_property": ["Our DFT code, r²SCAN single point with Bader charges (4 atoms, 2,890 k-points): 16 s on 4 vCPUs (AMD EPYC)."]}}